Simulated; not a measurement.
{"formula": "RhTe6Br3", "space_group": "R-3c", "property": "effective masses", "method": {"name": "r²SCAN+rVV10 without spin–orbit coupling or phonons, as the bare bands' conductivity masses, averaged over each edge's carriers at 300 K", "program": "The DFT code and BoltzTraP2 26.3.1", "known_error": "We have no test on the edges of a gap that may lie between d levels, whose masses depend strongly on the functional."}, "notes": ["A carrier's mass is the harmonic mean over directions.", "The distance to the next band is the least at one k-point, among the states within 0.1 eV of the edge.", "Spin–orbit coupling on its heavy atoms can change the masses markedly.", "Spin–orbit coupling splits a degenerate valence top, and can make the holes' density-of-states mass lighter.", "Coordinates of k are in the reciprocal axes of the conventional cell.", "The remaining notes are on the crystal's structure and ground state.", "In our tests on compounds of Rh, Ir, Pd, Pt or Au with oxygen or a halogen, the gap in r²SCAN+rVV10 was typically 30 to 50% narrower than HSE06's, which may itself be too wide.", "With spin–orbit coupling a gap in r²SCAN+rVV10 is usually too narrow, so it needn't be nearer the real one than the gap without."], "caution": "The crystal's structure or ground state is in some doubt; see the notes after the results.", "values": {"electron_mass_mₑ": 0.52, "electron_masses_by_direction_mₑ": {"in the ab plane": 0.8, "along c": 0.31}, "electron_density_of_states_mass_mₑ": 1.2, "effective_density_of_conduction_states_at_300_K_per_cm3": 3.1e+19, "conduction_bottom_at": "zone-boundary point k = (0.5, 0.5, 0)", "distance_to_the_next_conduction_band_eV": 0.0, "hole_mass_mₑ": 0.92, "hole_masses_by_direction_mₑ": {"in the ab plane": 0.84, "along c": 1.1}, "hole_density_of_states_mass_mₑ": 1.5, "effective_density_of_valence_states_at_300_K_per_cm3": 4.4e+19, "valence_top_at": "Γ", "distance_to_the_next_valence_band_eV": 0.0}, "structure": {"cell": {"a": 14.77, "c": 9.807}, "sites": [["Rh", "6a", 0, 0, 0.25], ["Te", "36f", 0.0742, 0.1718, 0.0942], ["Br", "18e", 0.7304, 0, 0.25]], "relaxed_in": "r²SCAN+rVV10", "starting_structure": "a calculated one from the Materials Project"}, "ground_state": {"method": "r²SCAN+rVV10", "program": "dft", "energy_above_hull_meV_per_atom": 0, "magnetic_order": "none"}, "notes_on_the_results": {"notes": ["Two bands meet at the valence top, to within 5 meV.", "The remaining notes are on the crystal's structure and ground state.", "The ground state's band edges weren't searched for again with spin–orbit coupling, so its gap with that may be too wide."]}, "run_times": {"this_property": ["r²SCAN+rVV10 single point with band energies, 6 runs (20 atoms, 3×3×3 k-mesh): from 13 s (bands at 19 k-points) to 61 s (bands at 320 k-points) on 16 vCPUs, summing to 4.1 min.", "BoltzTraP2, band interpolation and Boltzmann transport (20 atoms, 10 bands, 625 irreducible k-points): 10 s on 4 vCPUs (Intel Xeon).", "Together these used 66 vCPU-minutes."]}}